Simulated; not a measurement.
{"formula": "KReO4", "space_group": "I4_1/a", "property": "surface energy and band edges", "of": {"face": "(1 0 1)", "termination": "K, with O at 0.24 Å beneath it as cut"}, "method": {"name": "r²SCAN on a slab, with HSE06 for the band edges that are marked so", "program": "dft", "known_error": "In our tests on ten faces, ionisation energies were on average 0.4 eV off in HSE06 and 0.8 in r²SCAN, and up to 1.1 and 1.7 too low (MgO), and seven faces' affinities 0.3 and 0.4 eV off on average, and up to 0.9 and 1.2; the surface energy is untested."}, "notes": ["The cut breaks 15.3 K–O (2.77 to 2.86 Å) bonds per nm², for the two new faces together.", "The slab is bare and stoichiometric. A learned potential (PET-OMat) chose its cut and starting positions, from which r²SCAN relaxed it, with its middle held. A reconstruction may have been missed.", "The values leave out spin–orbit coupling.", "The remaining notes are on the crystal's structure and ground state.", "The gap in r²SCAN is typically 20 to 30% too narrow, by our tests."], "values": {"surface_energy_J_per_m2": 0.23, "ionisation_energy_eV": 6.97, "electron_affinity_eV": 2.38, "ionisation_energy_hse06_eV": 7.75, "electron_affinity_hse06_eV": 2.07, "gap_at_face_eV": 4.59, "tensile_surface_stress_averaged_over_directions_N_per_m": 0.0, "outer_atoms_move_out_from_slab_middle_A": {"K": -0.22}}, "structure": {"origin_choice": 2, "cell": {"a": 5.699, "c": 12.495}, "sites": [["K", "4a", 0, 0.25, 0.125], ["Re", "4b", 0, 0.25, 0.625], ["O", "16f", 0.1244, 0.0336, 0.7039]], "relaxed_in": "r²SCAN", "starting_structure": "a measured one from the Crystallography Open Database", "slab": {"atoms": 36, "thickness_A": 15.6, "surface_cell": {"a": 5.7, "b": 7.43, "gamma": 112.5}}}, "ground_state": {"method": "r²SCAN", "program": "dft", "energy_above_hull_meV_per_atom": 0, "magnetic_order": "none"}, "notes_on_the_results": {"notes": ["Another cut of this face gives 0.3 J/m².", "The remaining notes are on the crystal's structure and ground state.", "An estimate puts this formula's other structure higher. It rests on a stored DFT result in the DFT code's r²SCAN+rVV10, shifted by a fit to the scale of the DFT code's r²SCAN. Only the shift depends on a structure that a learned potential relaxed."]}, "run_times": {"this_property": ["The learned potential PET-OMat, first guess at the structure, which DFT may not use (12 atoms): 11 s on 4 vCPUs (AMD EPYC).", "The learned potential PET-OMat, screening and relaxations of candidate slabs, 3 runs (at most 128 atoms): from 2.3 min (1 face) to 12 min (15 faces) on 16 vCPUs (AMD EPYC), summing to 16 min.", "r²SCAN relaxation in a fixed cell, 8 runs (9 k-points, cell with vacuum): from 9 s (24 atoms, 6 steps) to 22 s (60 atoms, 6 steps) on 16 vCPUs (AMD EPYC), summing to 1.8 min.", "r²SCAN single point, 9 runs: from 9 s (12 atoms, 4×4×4 k-mesh) to 55 s (36 atoms, 4 k-points, cell with vacuum) on 4 vCPUs, summing to 4.3 min.", "r²SCAN single point, 6 runs (cell with vacuum): from 10 s (36 atoms, 9 k-points) to 16 s (36 atoms, 12 k-points) on 16 vCPUs, summing to 79 s.", "r²SCAN single point with band energies, 4 runs (cell with vacuum): from 27 s (36 atoms, 16 k-points, bands at 38 k-points) to 30 s (60 atoms, 9 k-points, bands at 20 k-points) on 16 vCPUs (AMD EPYC), summing to 1.9 min.", "r²SCAN single point with band energies (12 atoms, 32 k-points, bands at 1 k-point): 8 s on 4 vCPUs (Intel Xeon).", "HSE06 single point, 5 runs: from 6 s (12 atoms, 32 k-points) to 22 s (36 atoms, 4 k-points, cell with vacuum) on 16 vCPUs (AMD EPYC), summing to 85 s.", "Together these used 6.4 vCPU-hours.", "These runs were for 4 cuts of its faces together."]}}